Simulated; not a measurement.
{"formula": "RuP4", "space_group": "P-1", "property": "an insulator's quasiparticle gap, as photoemission measures it", "method": {"name": "G₀W₀, starting from the crystal as relaxed in r²SCAN", "program": "dft", "settings": {"start": "r²SCAN"}, "as_run": ["G₀W₀ from r²SCAN, by the DFT code, on the structure that r²SCAN relaxed in the DFT code, with the screening's full dependence on frequency and without spin–orbit coupling or phonons."], "by_quantity": ["band gap, least direct gap: G₀W₀ from r²SCAN"], "in_general": "One step of many-body perturbation theory corrects a starting functional's band edges for screened exchange and correlation. Excitons, phonons and spin–orbit coupling, which usually lower absorption edges, are left out. Started from r²SCAN it averaged 0.1 eV above 24 simple solids' measured gaps, and started from HSE06 0.3, scattering by 0.2. From r²SCAN, shallow filled d levels left gaps too narrow, by 1.4 eV in CuCl and 0.5 in ZnO, probably partly because our basis is incomplete. The DFT code calculates the quasiparticle levels. Our own scripts extrapolate them in plane waves and k-points, interpolate the corrections onto the crystal's denser bands, and for heavy atoms may estimate spin–orbit coupling from its effect in r²SCAN."}, "notes": ["G₀W₀ from r²SCAN, by the DFT code, on the structure that r²SCAN relaxed in the DFT code, with the screening's full dependence on frequency and without spin–orbit coupling or phonons."], "caution": "Some of these results are doubtful; see the notes after them.", "values": {"band_gap_by_G₀W₀_from_r²SCAN_in_eV": 1.63, "least_direct_gap_by_G₀W₀_from_r²SCAN_in_eV": 1.81, "excess_of_the_least_direct_gap_over_the_band_gap_by_G₀W₀_from_r²SCAN_in_eV": 0.18}, "structure": {"cell": {"a": 4.732, "b": 7.17, "c": 7.548, "alpha": 111.1, "beta": 90.37, "gamma": 100.52}, "sites": [["Ru", "1a", 0, 0, 0], ["Ru", "2i", 0.0587, 0.6265, 0.3291], ["P", "2i", 0.1787, 0.1616, 0.7849], ["P", "2i", 0.2059, 0.7042, 0.8759], ["P", "2i", 0.273, 0.4272, 0.4508], ["P", "2i", 0.3409, 0.914, 0.5625], ["P", "2i", 0.3912, 0.1691, 0.2316], ["P", "2i", 0.4016, 0.6317, 0.0993]], "relaxed_in": "r²SCAN", "starting_structure": "a measured one from the Crystallography Open Database"}, "notes_on_the_results": {"notes": ["Band gap by G₀W₀: 1.63 eV, indirect, from a point near k = (−0.23, 0.37, 0.23) to a point near k = (−0.18, 0.06, 0.36). At their nearest, the two edges' k-points lie 0.28 Å⁻¹ apart. The least direct gap is 1.81 eV, at a point near k = (−0.22, 0.29, 0.22). Here k is in the reciprocal axes of the conventional cell.", "In r²SCAN, G₀W₀'s two edge states lie 1.31 eV apart. With bare exact exchange in place of r²SCAN's exchange and correlation they would lie 7.1 eV apart, so screening takes back 5.5 eV. The quasiparticles' weights Z are 0.77 at the top and 0.77 at the bottom.", "Convergence: 32 k-points, with the screening and the empty bands cut off at 100 eV, give an unconverged 1.62 eV. Extrapolating the mesh, from 12 and 32 points, changes that by 0.00 eV. Extrapolating the basis, by runs with harder PAW files and cutoffs of up to 260 eV on a coarser mesh, and by a remainder that is fitted to higher cutoffs in small cells, changes it by +0.01 eV. An edge lies between the mesh's points, where the correction is interpolated. The numerical error is about ±0.07 eV, mostly from the basis.", "Spin–orbit coupling changes r²SCAN's gap by under 0.02 eV."], "on_the_method": {"caveats": ["An edge lies between the mesh's points, where the correction is interpolated. The numerical error is about ±0.07 eV, mostly from the basis."], "uncertainty_of_the_calculation": {"band gap": "0.07 eV"}}}, "run_times": {"this_calculation": ["G₀W₀@r²SCAN quasiparticle energies with their ground state, 4 runs (15 atoms): from 11 s (2 k-points, 586 bands, 100 eV screening cutoff) to 26 s (12 k-points, 586 bands, 100 eV screening cutoff) on 4 vCPUs (AMD EPYC), summing to 78 s.", "G₀W₀@r²SCAN quasiparticle energies with their ground state, 2 runs (15 atoms): 21 s (2 k-points, 2,283 bands, 260 eV screening cutoff) and 38 s (32 k-points, 586 bands, 100 eV screening cutoff) on 16 vCPUs.", "r²SCAN single point with band energies, 2 runs (15 atoms, 45 k-points): 7 s (bands at 16 k-points) and 7 s (bands at 5 k-points) on 4 vCPUs (AMD EPYC).", "r²SCAN+SOC single point with band energies (15 atoms, 45 k-points, with a search for the band edges over many further k-points): 65 s on 16 vCPUs (AMD EPYC).", "Together these used 39 vCPU-minutes."]}}